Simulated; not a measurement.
{"formula": "LaRu2SiAs", "space_group": "I4mm", "property": "relaxed structure and formation energy", "method": {"name": "r²SCAN", "program": "dft", "known_error": "On compounds other than oxides and halides in our tests, it missed measured formation enthalpies by 0.06 eV per atom and volumes by 1.6% on average. Its competing phases and elements may have used any of our builds. Put on one zero, their energies agreed within 0.13 meV per atom in nine of ten, but about one magnetic run in fifty ended in another state."}, "notes": ["A learned potential took the relaxation's first steps, and DFT finished it. No distortion of lower symmetry was looked for, except any that an order of spins or orbitals brings, so the crystal may be unstable against one.", "The hull is built from a list of measured and predicted phases of these elements, in the same method. Most of those were relaxed by a learned potential and then loosely by DFT, which in a few left the potential's cell as it was.", "In our tests the cohesive energies of 22 transition metals missed by 0.4 eV per atom on average, and a compound carries its elements' errors in proportion.", "The states at the Fermi level are averaged over about 0.1 eV.", "Our list of phases has no other structure of this formula, so none was compared."], "values": {"formation_energy_eV_per_atom": -0.941, "energy_above_hull_meV_per_atom": 58, "cohesive_energy_eV_per_atom": 5.75, "band_gap_eV": 0.0, "states_at_fermi_level_per_eV_per_atom": 0.45, "unenhanced_sommerfeld_coefficient_mJ_per_K2_per_mol_of_atoms": 1.07, "density_g_per_cm3": 8.1, "volume_Å3_per_atom": 18.2, "magnetic_order": "none", "dimensions_of_bonding": 3, "is_polar": true, "nearest_neighbours_Å": {"Ru–Si": 2.37, "Ru–As": 2.45, "La–As": 3.27}, "neighbours": {"La": "4 As at 3.27 Å, 8 Ru (4 at 3.30 and 4 at 3.33 Å) and 4 Si at 3.32 Å [1 more Si at 3.65 Å]", "Ru": "2 Si at 2.37 Å, 2 As at 2.45 Å, 4 Ru at 2.98 Å and 4 La (2 at 3.30 and 2 at 3.33 Å)", "Si": "4 Ru at 2.37 Å, 1 As at 2.80 Å and 4 La at 3.32 Å [1 more La at 3.65 Å]", "As": "4 Ru at 2.45 Å, 1 Si at 2.80 Å and 4 La at 3.27 Å"}, "lowest_mixture_of_other_formulas": [{"formula": "LaAs", "space_group": "Fm-3m", "share_of_atoms": 0.4, "formation_energy_eV_per_atom": -1.838, "structure_is_from": "the Materials Project"}, {"formula": "RuSi", "space_group": "P2_13", "share_of_atoms": 0.4, "formation_energy_eV_per_atom": -0.66, "structure_is_from": "the Materials Project"}, {"formula": "Ru", "share_of_atoms": 0.2}], "energy_above_that_mixture_meV_per_atom": 58}, "structure": {"cell": {"a": 4.22, "c": 10.22}, "sites": [["La", "2a", 0, 0, 0], ["Ru", "4b", 0, 0.5, 0.248], ["Si", "2a", 0, 0, 0.6429], ["As", "2a", 0, 0, 0.3691]], "relaxed_in": "r²SCAN", "before_relaxation": {"source": "a calculated one from the Open Quantum Materials Database", "space_group": "I4mm", "cell": {"a": 4.241, "c": 10.214}, "sites": [["La", "2a", 0, 0, 0], ["Ru", "4b", 0, 0.5, 0.2476], ["Si", "2a", 0, 0, 0.6398], ["As", "2a", 0, 0, 0.3706]]}}, "notes_on_the_results": {"notes": ["Through its 4 As, La shares edges with 4 La, and corners with 4 La (La–As–La 132°). That count leaves out Ru and Si.", "The formation energy is relative to double hcp La, hcp Ru, diamond Si and black As (not its usual form).", "No lower state came from starting with parallel spins."]}, "run_times": {"relaxation_and_ground_state": ["The learned potential PET-MAD, first guess at the structure, which DFT may not use (5 atoms): 15 s on 4 vCPUs (AMD EPYC).", "r²SCAN single point, 5 runs (5 atoms): from 8 s (400 k-points, light settings) to 12 s (972 k-points) on 4 vCPUs (AMD EPYC), summing to 50 s.", "r²SCAN relaxation (5 atoms, 400 k-points, 5 steps): 12 s on 4 vCPUs (AMD EPYC).", "r²SCAN single point with band energies (5 atoms, 512 k-points, bands at 210 k-points): 22 s on 4 vCPUs (AMD EPYC).", "Together these used 6.6 vCPU-minutes."]}}